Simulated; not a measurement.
{"formula": "TiW7", "space_group": "R-3m", "property": "orbital make-up of the electronic states", "method": {"name": "r²SCAN, with Löwdin's projections of the states", "program": "our DFT code", "known_error": "In our tests on 61 crystals, our DFT code and VASP agreed within 0.05 eV on a centre and 1 point on a share nine times in ten, but another choice of orbitals often changes a share by 10 to 60% of itself, and typically moves a centre by 0.1 eV, or by 0.3 for an early metal's d and 0.7 for a metal's p."}, "notes": ["Our DFT code projects the states on free atoms' orbitals, made orthogonal by Löwdin's method, and our own script averages over energy, so counts and shares are approximate.", "A shell's centre is the mean energy of the middle 80% of its filled states, over all its element's atoms, and its marks are the means around their 10% and 90% points. Its count includes its share of the bonds, so a formally empty shell has one too.", "Energies are from the Fermi level, and states are counted down to −17 eV. A shell may have gaps between its marks, so its centre is a mean and needn't be a level. Weight in a distant band can pull a mark far out, and the centre too.", "Densities of states are of both spins, and are converged to about 5%, except beside narrow peaks and in dips. Those at the Fermi level are averaged over about 0.1 eV, so beside a steep edge they take in its tail.", "The rest of the states lies in shells that aren't named, such as most elements' outer s, or in no orbital, as between the atoms. Most metals' empty p shells aren't projected on, so their neighbours' counts and shares take in part of that weight.", "These states are calculated without spin–orbit coupling, which would split W 5d."], "structure": {"cell": {"a": 8.949, "c": 10.964}, "sites": [["Ti", "6c", 0, 0, 0.1259], ["W", "6c", 0, 0, 0.3763], ["W", "18h", 0.1662, 0.8338, 0.7084], ["W", "18h", 0.1668, 0.8332, 0.2087]], "relaxed_in": "r²SCAN", "starting_structure": "a calculated one from the Alexandria database"}, "values": {"filled_shells": {"Ti 3d": {"electrons_per_atom": 2.9, "centre_eV": -1.69, "lower_mark_eV": -4.2, "upper_mark_eV": -0.4}, "W 5d": {"electrons_per_atom": 5.0, "centre_eV": -2.74, "lower_mark_eV": -4.9, "upper_mark_eV": -0.9}}, "states_at_the_fermi_level_per_eV_per_atom": 0.34, "mean_states_per_eV_per_atom_in_ranges_from_the_fermi_level": {"−1.5 to 0 eV": 0.89, "−0.3 to 0 eV": 0.42, "0 to 0.3 eV": 0.32, "0 to 1.5 eV": 0.48}, "shares_at_the_fermi_level_percent": {"W 5d": 62, "Ti 3d": 14, "the rest": 23}, "states_at_the_fermi_level_per_eV_per_atom_of_its_element": {"Ti 3d": 0.39, "W 5d": 0.24}}, "ground_state": {"method": "r²SCAN", "program": "our DFT code", "energy_above_hull_meV_per_atom": 3, "magnetic_order": "none"}, "notes_on_the_results": {"notes": ["Within 1.5 eV of the Fermi level the density of states, per eV and atom and averaged over about 0.1 eV, is highest (1.39) at the lower end of that range. Within 1.5 eV of the Fermi level it is lowest (0.31) at +0.10 eV."]}, "run_times": {"this_property": ["Our DFT code, r²SCAN single point with density of states (16 atoms, 6×6×6 k-mesh, 11×11×11 k-mesh for the density of states): 30 s on 16 vCPUs (AMD EPYC)."]}}